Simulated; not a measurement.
{"formula": "Mg2Zn3", "space_group": "Fdd2", "property": "electric field gradients and quadrupole couplings", "method": {"name": "r²SCAN", "program": "dft", "known_error": "In our tests on 74 crystals, 83 quadrupole couplings of various elements lay typically 10% from the measured ones, and within 25% four times in five, though small ones can be far off."}, "notes": ["The gradients are for atoms at rest. Vzz is the tensor's principal value of largest size. A coupling is the size of eQVzz/h, for the isotope's tabulated quadrupole moment Q (Stone, IAEA, INDC(NDS)-0833, 2021). A site's number counts its element's sites in the structure's order."], "caution": "Some of these results are doubtful; see the notes after them.", "structure": {"cell": {"a": 8.913, "b": 14.844, "c": 5.288}, "sites": [["Mg", "16b", 0.0762, 0.201, 0], ["Zn", "8a", 0, 0, 0.1893], ["Zn", "16b", 0.0719, 0.1247, 0.5055]], "relaxed_in": "r²SCAN", "starting_structure": "a calculated one from the Alexandria database"}, "values": {"sites": {"Mg": {"Vzz_1e21_V_per_m2": 0.64, "asymmetry": 0.63, "isotope": "25Mg", "quadrupole_coupling_size_MHz": 3.1, "highest_NQR_line_MHz": 0.871}, "Zn1": {"Vzz_1e21_V_per_m2": -4.14, "asymmetry": 0.61, "Vzz_axis": "towards a neighbouring Zn", "isotope": "67Zn", "quadrupole_coupling_size_MHz": 12.2, "highest_NQR_line_MHz": 3.45}, "Zn2": {"Vzz_1e21_V_per_m2": -2.71, "asymmetry": 0.74, "Vzz_axis": "at 35° to its shortest bond (to Zn)", "isotope": "67Zn", "quadrupole_coupling_size_MHz": 7.98, "highest_NQR_line_MHz": 2.2}}}, "ground_state": {"method": "r²SCAN", "program": "dft", "energy_above_hull_meV_per_atom": 86, "magnetic_order": "none"}, "notes_on_the_results": {"notes": ["At Mg, a coarser mesh of k-points may change the gradient by up to a quarter, or by 0.04 × 10²¹ V/m² where it is small.", "The remaining notes are on the crystal's structure and ground state.", "Another structure of this formula, one from Alexandria in space group Cmce, lies 36 meV per atom below the crystal."]}, "run_times": {"this_property": ["r²SCAN single point with electric field gradients, 2 runs (10 atoms): 20 s (1,080 k-points) and 49 s (2,268 k-points) on 16 vCPUs (Intel Xeon)."]}}